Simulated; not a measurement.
{"formula": "Li2TlSbBr6", "space_group": "R-3", "property": "Bader charges", "method": {"name": "r²SCAN+rVV10, with Bader's analysis of the density", "program": "our DFT code", "known_error": "In our tests on over 100 crystals, our DFT code's and VASP's mean charges of an element differed by 0.01 e in the median, and by about 0.3 e at most, in perchlorates, where our DFT code's match a calculation with all the electrons."}, "notes": ["A Bader charge is not an oxidation state: in a salt it's usually smaller, and in an alloy it also counts how the atoms share the space.", "Our own script averages the atoms' charges, and gives any maximum of the density on a bond between two like atoms of a non-metal or metalloid to those atoms.", "The values leave out spin–orbit coupling.", "The remaining notes are on the crystal's structure and ground state.", "Without spin–orbit coupling, the gap in r²SCAN+rVV10 of a halide of Tl or Pb is typically about 10% too narrow.", "With spin–orbit coupling a gap in r²SCAN+rVV10 is usually too narrow, so it needn't be nearer the real one than the gap without."], "values": {"mean_charges_e": {"Li": 0.91, "Tl": 0.73, "Sb": 1.44, "Br": -0.66}, "mean_basin_volumes_Å3": {"Li": 3.9, "Tl": 33.5, "Sb": 20.1, "Br": 38.3}}, "structure": {"cell": {"a": 6.871, "c": 23.375}, "sites": [["Li", "6c", 0, 0, 0.1687], ["Tl", "3a", 0, 0, 0], ["Sb", "3b", 0, 0, 0.5], ["Br", "18f", 0.0056, 0.3421, 0.4332]], "relaxed_in": "r²SCAN+rVV10", "starting_structure": "a calculated one from the Alexandria database"}, "ground_state": {"method": "r²SCAN+rVV10", "program": "our DFT code", "energy_above_hull_meV_per_atom": 35, "magnetic_order": "none"}, "notes_on_the_results": {"notes": ["The basins leave out 9% of the cell, where the density is under 0.001 electrons per bohr³."]}, "run_times": {"this_property": ["Our DFT code, r²SCAN+rVV10 single point with Bader charges (10 atoms, 196 k-points): 8 s on 16 vCPUs (Intel Xeon)."]}}